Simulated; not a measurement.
{"formula": "Na2Ni3(PO4)2(OH)2", "space_group": "C2/m", "property": "lattice thermal conductivity", "of": {"temperature_K": 600}, "method": {"name": "the phonons' Boltzmann equation with three-phonon, four-phonon and isotope scattering but none by spins, and wave-like tunnelling between branches, on forces from r²SCAN+U", "program": "The DFT code, phono3py 4.13 and FourPhonon 1.3, with our own scripts for the force constants", "known_error": "In our tests near 300 K, some in PBEsol, crystals that were too anharmonic for this method or had imaginary modes came out at 0.3 to 4 times the measured value."}, "notes": ["The crystal is taken as perfectly ordered, and any mixing of its elements on one kind of site, as in a solid solution, would usually lower the conductivity, and greatly if their masses differ widely.", "An element's sites are numbered in the order in which the structure lists them.", "Wavevectors q are in the reciprocal axes of the conventional cell.", "The remaining notes are on the crystal's structure and ground state.", "In our tests on oxides of divalent Mn or Ni, the gap in r²SCAN with a U was mostly too narrow, by up to 1.8 eV.", "r²SCAN+U can choose the wrong magnetic order, or give one to a crystal that really has none."], "caution": "Some of these results are doubtful; see the notes after them.", "values": {"conductivity_W_per_m_K": null}, "structure": {"cell": {"a": 14.238, "b": 5.679, "c": 4.941, "beta": 104.07}, "sites": [["Na", "4i", 0.2325, 0, 0.2863], ["Ni", "2a", 0, 0, 0], ["Ni", "4h", 0, 0.2677, 0.5], ["H", "4i", 0.1426, 0, 0.7534], ["P", "4i", 0.3742, 0, 0.9032], ["O", "4i", 0.0722, 0, 0.7113], ["O", "4i", 0.2639, 0, 0.8059], ["O", "4i", 0.4046, 0, 0.2277], ["O", "8j", 0.0881, 0.2749, 0.2173]], "relaxed_in": "r²SCAN+U (U = 2.4 eV on Ni)", "starting_structure": "a calculated one from the Materials Project"}, "ground_state": {"method": "r²SCAN+U", "program": "dft", "energy_above_hull_meV_per_atom": 0, "magnetic_order": "antiferromagnetic"}, "notes_on_the_results": {"notes": ["The conductivity isn't settled, since at 600 K the calculated widths of its phonons are on average 17.8% of their frequencies, counting none as over 100%, and we trust this perturbation theory only up to 8%. Without four-phonon scattering, whose calculated rates are unsure once they are so high, the mean width would be 8.5%. The fitted force constants give no imaginary phonon.", "The solution itself came to 1.15 W/(m K), as a mean over directions. That and the figures below may be far off, and count as no values. In our tests, crystals that were too anharmonic mostly came out at 0.4 to 0.9 times their measured conductivities, but CuI at 4 times. The force constants were fitted to the forces in 38 randomly displaced supercells, with Born charges found by perturbation theory with PBEsol+U, on the crystal as relaxed in that, with a U of 6.2 eV on Ni.", "By direction, the solution came to 1.27 W/(m K) along a, 1.04 along b and 1.16 along c, and its principal values are 1.04, 1.12 and 1.29. The lowest lies along b.", "The forces are those of the antiferromagnetic state that was calculated, at 0 K. Its spins then have less symmetry than the crystal, so the fit averages the force constants over their domains, and misses the harmonic forces by 0.7%. Heat that the spins carry is left out, and so is their scattering of phonons. That scattering would lower the lattice's part, above all where the spins are disordered. In our test at 300 K, MnF₂, MnO and MnTe, and NiO and Fe₂O₃ with a U, came out at 0.7 to 1.4 times their measured conductivities, but Cr₂O₃ at 3.4 times.", "The heat capacity is 3.45 MJ/(m³ K). In displacements as large as classical thermal motion's, the cubic forces are 21% of the harmonic ones. The strongest bonds set that figure, which says little of a loosely held atom. Over all the modes, most of which carry little heat, the phonons' widths are on average 17.8% of their frequencies, and would be 8.5% without four-phonon scattering. Four-phonon collisions make 38% of the scattering of those that carry the heat.", "Half of the heat is carried by phonons below 110 cm⁻¹, and nine tenths below 547, in a spectrum that reaches 3538 and whose widest gap runs from 1148 to 3475. Half is carried by free paths of over 1.1 nm, in modes that hold 1.6% of the heat capacity. Half is carried by phonons that are faster than 2.7 km/s, and half by those that live longer than 0.45 ps. These medians follow whichever modes still carry the heat, so more scattering can raise them.", "By frequency, in steps of 200 cm⁻¹ from zero, the shares of the heat are 65, 12, 15, 0, 2 and 6%. By branch, counted from the lowest at each wavevector, the first 6 carry 6, 16, 8, 18, 7 and 2%, and the other 51 together 43%.", "These are the 8 modes with the largest shares of the heat on this mesh of 378 wavevectors, each with its number of equivalent wavevectors, its frequency, speed and lifetime, and their joint share: branch 4 at q = (0, 0, 1/9), ×2, 52 cm⁻¹, 6.8 km/s, 3.9 ps, 7.2%; branch 4 at q = (1/3, 0, 0), ×2, 53 cm⁻¹, 6.2 km/s, 3.0 ps, 5.0%; branch 2 at q = (1/3, 1/7, 0), ×4, 46 cm⁻¹, 3.6 km/s, 3.2 ps, 3.2%; branch 2 at q = (1/3, 0, −1/9), ×2, 38 cm⁻¹, 3.9 km/s, 4.1 ps, 2.6%; branch 2 at q = (1/3, 0, 0), ×2, 21 cm⁻¹, 2.5 km/s, 8.7 ps, 2.4%; branch 4 at q = (1/3, 0, −1/9), ×2, 60 cm⁻¹, 6.1 km/s, 0.97 ps, 1.5%; branch 2 at q = (0, 0, 1/9), ×2, 27 cm⁻¹, 3.4 km/s, 2.6 ps, 1.2%; branch 1 at q = (0, 1/7, 1/9), ×4, 33 cm⁻¹, 3.1 km/s, 1.6 ps, 1.2%. The modes nearest Γ also stand for the longer waves that the mesh misses, so their shares, and those of the lowest frequencies, depend on the mesh. The four-phonon rates are sampled at random, so the lifetime and share of a mode that is scattered mostly that way can be far off.", "It would be 56% higher without four-phonon scattering, the same with one isotope of each element, and the same by relaxation times, which treat every collision as resisting the flow. Tunnelling between modes gives 59% of it, or 0.68 W/(m K), which is left out of the shares of the heat above. Our own correction for the longest sound waves, which phono3py's mesh samples poorly, gives 5% of the conductivity. In grains of 100 nm, whose walls scatter every phonon, it is 1.12 W/(m K), or 97% as much. That includes 0.68 W/(m K) of tunnelling, which was calculated again with the walls' scattering added to the modes' widths. Of the heat in those grains, tunnelling aside, half is carried below 115 cm⁻¹ and nine tenths below 553, and the lowest three branches carry 29%. With tunnelling, the conductivity within such a grain is 1.24 W/(m K) along a, 1.04 along b and 1.12 along c. Tunnelling isn't calculated again for the mean values without four-phonon scattering and with one isotope of each element, but is held at 0.68 W/(m K).", "By the fitted force constants, the lowest optical mode at Γ is 49 cm⁻¹, moving the atoms mostly along b, with 77% of its kinetic energy on Na and 19% on O (15% on O2); and the lowest mode of the waves that double the cell, at the zone-boundary point q = (1, 0, 0), is 31 cm⁻¹, moving the atoms mostly along b, with 74% of its kinetic energy on Na and 24% on O (17% on O2). Under 40 cm⁻¹ the fit can be off by tens of cm⁻¹, and can hide a weak instability. A mode can be low because its atoms are heavy, so these shares needn't show which atom is held most loosely.", "At 600 K its phonons are strongly damped. Heat then also shifts their frequencies, which is left out, and can change the value by a third or more. The widths and the four-phonon share may be too high, and the conductivity too low, since the crystal has stiff bonds, with phonons up to 3538 cm⁻¹, and where such bonds swing, as in a molecular ion, this method can overstate four-phonon scattering. Hydrogen's zero-point motion is large, and its effect on the force constants is left out. In our test, r²SCAN gave LiH 1.5 times its measured conductivity, and NaH 3 times a pressed pellet's.", "A separate calculation of its harmonic spectrum, by frozen waves, found no imaginary mode at its own wavevectors."]}, "run_times": {"this_property": ["Drawing of randomly displaced supercells: 4 s on 4 vCPUs (AMD EPYC).", "r²SCAN+U single point, 42 runs (spin-polarised): from 24 s (114 atoms, 4 k-points) to 2.2 min (190 atoms, 6 k-points) on 16 vCPUs (AMD EPYC), summing to 36 min.", "PBEsol+U single point, 2 runs (38 atoms, spin-polarised): 58 s (24 k-points) and 1.9 min (120 k-points) on 4 vCPUs (Intel Xeon).", "PBEsol+U relaxation (38 atoms, 24 k-points, spin-polarised, 6 steps): 52 s on 4 vCPUs (AMD EPYC).", "PBEsol+U single point with band energies (38 atoms, 120 k-points, bands at 125 k-points, spin-polarised): 5 s on one H100 GPU.", "PBEsol+U single point with band energies (38 atoms, 120 k-points, bands at 74 k-points, spin-polarised): 54 s on 16 vCPUs (AMD EPYC).", "PBEsol+U DFPT permittivity and Born charges with their ground state (38 atoms, 24 k-points, further k-points of its own for the field's response, spin-polarised): 68 s on 16 vCPUs (Intel Xeon 6975P-C).", "phono3py and FourPhonon, phonon Boltzmann transport with three-phonon scattering and randomly sampled four-phonon processes, after a fit of force constants to given forces (19 atoms, 378 three-phonon q-points): 4.7 min on 16 vCPUs (AMD EPYC).", "Together these used 12 vCPU-hours and 5 s of an H100."]}}